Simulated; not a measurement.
{"material": "amorphous BScO₃ on 4H-SiC", "family": "amorphous insulators on GaN and silicon carbide", "design": {"channel": "4H-SiC", "host": "Sc", "guest": "B", "share": 0.5, "nitrogen": 0}, "what": "one periodic stack of amorphous BScO₃ and 4H-SiC(0001), with two interfaces", "formula": "Sc22B22C120H24O78Si120", "method": "Quenched from the melt with the learned potential PET-MAD, and partly relaxed in r²SCAN with the channel's inner planes held. The barriers use this stack's line-up, HSE06 edges for the channel, and dielectric-dependent PBE0 edges for the vibrating glass. The channel is two mirrored halves, whose backs are capped with hydrogen and face each other across a gap.", "check_against_measurements": {"summary": "Barriers for holes were compared with 18 photoemission values from three groups, mostly of simple oxides on GaN. A change of insulator within one group's values was 0.63 eV off, against 1.03 eV for predicting no change, but among the metal oxides alone it was hardly better than predicting no change. Barriers for electrons failed the same check (1.6 eV off, no better than no change), and oxynitrides, the interface's own dipole and the other properties are unchecked.", "properties": {"barrier for holes": {"bar": "missed, with an error in a change of 0.63 eV, where 0.5 was allowed and predicting no change gives 1.03", "least_change_taken_as_resolved": "0.65 eV"}}, "failed": {"barrier for electrons": "an error in a change of 1.63 eV, against a bar of 0.50 and 1.60 for predicting no change"}}, "known_limit": "Against 12 measured cases on GaN and SiC, ten of this method's conduction edges were within about 0.8 eV, as often high as low. MgO's was about 3 eV too low, and that of an oxide of Al and Ti 1.5 eV too high. So a change in the barrier for electrons between insulators was no better than predicting none.", "caveats": ["By our own rule, a cell is partly crystallised if its cations' strongest Bragg peak is over half a perfect crystal's. Glassy ones have 0.15 to 0.4 of it, and some lie between.", "The hybrid's gaps of these glasses can miss those of real films by about 2 eV either way. Silica's is 9.9 eV against a measured 8.9 (Afanas'ev and Stesmans, 2000), and MgO's barriers on GaN are 2.3 eV for holes and 0.1 for electrons, against a measured 1.2 and 2.8 (Supardan and colleagues, 2019)."], "quench_ps": 14.1, "partly_crystallised": false, "strongest_bragg_peak_of_the_cations": 0.195, "barriers_ev": {"electrons": 1.888, "holes": 2.464}, "r2scan_gap_at_one_k_point_ev": 3.106, "largest_force_left_ev_angstrom": 0.072, "structure_from_learned_potential": {"lattice_angstrom": [[9.228, 5.328, 0.0], [-9.228, 5.328, 0.0], [0.0, 0.0, 45.713]], "sites_fractional": [["Si", 0.0009, 0.5046, 0.5991], ["Si", 0.1632, 0.8385, 0.5998], ["Si", 0.9966, 0.9989, 0.5997], ["Si", 0.1633, 0.3326, 0.599], ["Si", 0.3319, 0.6687, 0.5989], ["Si", 0.3276, 0.1679, 0.6003], ["Si", 0.5041, 0.5081, 0.5987], ["Si", 0.6647, 0.8328, 0.5968], ["Si", 0.4949, 0.0011, 0.6002], ["Si", 0.669, 0.3359, 0.6009], ["Si", 0.836, 0.6669, 0.6006], ["Si", 0.831, 0.1648, 0.5997], ["C", 0.167, 0.6711, 0.5859], ["C", 0.3316, 0.0026, 0.5859], ["C", 0.162, 0.1665, 0.5853], ["C", 0.3331, 0.5013, 0.5862], ["C", 0.4984, 0.8356, 0.5857], ["C", 0.5004, 0.3367, 0.5876], ["C", 0.6701, 0.6692, 0.5848], ["C", 0.831, 0.0004, 0.5855], ["C", 0.6645, 0.1668, 0.5869], ["C", 0.8328, 0.5007, 0.5855], ["C", 0.9969, 0.8339, 0.5854], ["C", 0.9967, 0.3339, 0.5859], ["Si", 0.1666, 0.6677, 0.5445], ["Si", 0.3329, 0.0004, 0.5447], ["Si", 0.1657, 0.1663, 0.5444], ["Si", 0.3332, 0.4998, 0.5445], ["Si", 0.4993, 0.834, 0.5442], ["Si", 0.5003, 0.3339, 0.5452], ["Si", 0.6679, 0.6669, 0.5439], ["Si", 0.8334, 0.0003, 0.5442], ["Si", 0.6662, 0.1669, 0.5449], ["Si", 0.8331, 0.5001, 0.5446], ["Si", 0.9993, 0.8332, 0.5445], ["Si", 0.999, 0.3332, 0.5445], ["C", 0.1667, 0.5, 0.5308], ["C", 0.3333, 0.8333, 0.5308], ["C", 0.1667, 1.0, 0.5308], ["C", 0.3333, 0.3333, 0.5308], ["C", 0.5, 0.6667, 0.5308], ["C", 0.5, 0.1667, 0.5308], ["C", 0.6667, 0.5, 0.5308], ["C", 0.8333, 0.8333, 0.5308], ["C", 0.6667, 1.0, 0.5308], ["C", 0.8333, 0.3333, 0.5308], ["C", 0.0, 0.6667, 0.5308], ["C", 0.0, 0.1667, 0.5308], ["Si", 0.1667, 0.5, 0.4893], ["Si", 0.3333, 0.8333, 0.4893], ["Si", 0.1667, 1.0, 0.4893], ["Si", 0.3333, 0.3333, 0.4893], ["Si", 0.5, 0.6667, 0.4893], ["Si", 0.5, 0.1667, 0.4893], ["Si", 0.6667, 0.5, 0.4893], ["Si", 0.8333, 0.8333, 0.4893], ["Si", 0.6667, 1.0, 0.4893], ["Si", 0.8333, 0.3333, 0.4893], ["Si", 0.0, 0.6667, 0.4893], ["Si", 0.0, 0.1667, 0.4893], ["C", 0.1667, 0.6667, 0.4755], ["C", 0.3333, 0.0, 0.4755], ["C", 0.1667, 0.1667, 0.4755], ["C", 0.3333, 0.5, 0.4755], ["C", 0.5, 0.8333, 0.4755], ["C", 0.5, 0.3333, 0.4755], ["C", 0.6667, 0.6667, 0.4755], ["C", 0.8333, 0.0, 0.4755], ["C", 0.6667, 0.1667, 0.4755], ["C", 0.8333, 0.5, 0.4755], ["C", 0.0, 0.8333, 0.4755], ["C", 0.0, 0.3333, 0.4755], ["Si", 0.1667, 0.6667, 0.4342], ["Si", 0.3333, 0.0, 0.4342], ["Si", 0.1667, 0.1667, 0.4342], ["Si", 0.3333, 0.5, 0.4342], ["Si", 0.5, 0.8333, 0.4342], ["Si", 0.5, 0.3333, 0.4342], ["Si", 0.6667, 0.6667, 0.4342], ["Si", 0.8333, 0.0, 0.4342], ["Si", 0.6667, 0.1667, 0.4342], ["Si", 0.8333, 0.5, 0.4342], ["Si", 0.0, 0.8333, 0.4342], ["Si", 0.0, 0.3333, 0.4342], ["C", 1.0, 0.5, 0.4206], ["C", 0.1667, 0.8333, 0.4206], ["C", 0.0, 0.0, 0.4206], ["C", 0.1667, 0.3333, 0.4206], ["C", 0.3333, 0.6667, 0.4206], ["C", 0.3333, 0.1667, 0.4206], ["C", 0.5, 0.5, 0.4206], ["C", 0.6667, 0.8333, 0.4206], ["C", 0.5, 1.0, 0.4206], ["C", 0.6667, 0.3333, 0.4206], ["C", 0.8333, 0.6667, 0.4206], ["C", 0.8333, 0.1667, 0.4206], ["Si", 1.0, 0.5, 0.3792], ["Si", 0.1667, 0.8333, 0.3792], ["Si", 0.0, 0.0, 0.3792], ["Si", 0.1667, 0.3333, 0.3792], ["Si", 0.3333, 0.6667, 0.3792], ["Si", 0.3333, 0.1667, 0.3792], ["Si", 0.5, 0.5, 0.3792], ["Si", 0.6667, 0.8333, 0.3792], ["Si", 0.5, 1.0, 0.3792], ["Si", 0.6667, 0.3333, 0.3792], ["Si", 0.8333, 0.6667, 0.3792], ["Si", 0.8333, 0.1667, 0.3792], ["C", 0.1667, 0.6667, 0.3654], ["C", 0.3333, 0.0, 0.3654], ["C", 0.1667, 0.1667, 0.3654], ["C", 0.3333, 0.5, 0.3654], ["C", 0.5, 0.8333, 0.3654], ["C", 0.5, 0.3333, 0.3654], ["C", 0.6667, 0.6667, 0.3654], ["C", 0.8333, 0.0, 0.3654], ["C", 0.6667, 0.1667, 0.3654], ["C", 0.8333, 0.5, 0.3654], ["C", 0.0, 0.8333, 0.3654], ["C", 0.0, 0.3333, 0.3654], ["H", 0.1667, 0.6667, 0.342], ["H", 0.3333, 0.0, 0.342], ["H", 0.1667, 0.1667, 0.342], ["H", 0.3333, 0.5, 0.342], ["H", 0.5, 0.8333, 0.342], ["H", 0.5, 0.3333, 0.342], ["H", 0.6667, 0.6667, 0.342], ["H", 0.8333, 0.0, 0.342], ["H", 0.6667, 0.1667, 0.342], ["H", 0.8333, 0.5, 0.342], ["H", 0.0, 0.8333, 0.342], ["H", 0.0, 0.3333, 0.342], ["Si", 0.0004, 0.5055, 0.9999], ["Si", 0.1633, 0.834, 0.0012], ["Si", 0.9964, 0.9965, 0.0011], ["Si", 0.1719, 0.3336, 0.0001], ["Si", 0.3285, 0.6644, 0.9994], ["Si", 0.331, 0.1715, 0.0005], ["Si", 0.5044, 0.5071, 0.0015], ["Si", 0.6623, 0.8258, 0.9995], ["Si", 0.5005, 0.9989, 0.9992], ["Si", 0.6618, 0.3333, 0.9969], ["Si", 0.8331, 0.6648, 0.9998], ["Si", 0.8336, 0.1661, 0.9986], ["C", 0.1662, 0.6693, 0.0145], ["C", 0.3335, 0.0037, 0.0128], ["C", 0.1635, 0.1654, 0.0141], ["C", 0.3333, 0.5003, 0.0142], ["C", 0.498, 0.8311, 0.013], ["C", 0.4983, 0.3353, 0.0133], ["C", 0.67, 0.668, 0.0151], ["C", 0.8291, 0.9977, 0.0128], ["C", 0.6675, 0.168, 0.012], ["C", 0.8299, 0.4967, 0.0132], ["C", 0.9976, 0.8324, 0.0147], ["C", 0.0026, 0.3347, 0.0117], ["Si", 0.1666, 0.6672, 0.0553], ["Si", 0.3336, 0.0009, 0.0548], ["Si", 0.1663, 0.1666, 0.0554], ["Si", 0.3332, 0.5001, 0.0552], ["Si", 0.4996, 0.8328, 0.0546], ["Si", 0.5002, 0.3337, 0.0548], ["Si", 0.6675, 0.6671, 0.0556], ["Si", 0.8319, 0.9993, 0.0547], ["Si", 0.6672, 0.1673, 0.0541], ["Si", 0.8322, 0.499, 0.0545], ["Si", 0.9992, 0.8327, 0.0555], ["Si", 0.0005, 0.3336, 0.0544], ["C", 0.1667, 0.5, 0.0687], ["C", 0.3333, 0.8333, 0.0687], ["C", 0.1667, 1.0, 0.0687], ["C", 0.3333, 0.3333, 0.0687], ["C", 0.5, 0.6667, 0.0687], ["C", 0.5, 0.1667, 0.0687], ["C", 0.6667, 0.5, 0.0687], ["C", 0.8333, 0.8333, 0.0687], ["C", 0.6667, 1.0, 0.0687], ["C", 0.8333, 0.3333, 0.0687], ["C", 0.0, 0.6667, 0.0687], ["C", 0.0, 0.1667, 0.0687], ["Si", 0.1667, 0.5, 0.1102], ["Si", 0.3333, 0.8333, 0.1102], ["Si", 0.1667, 1.0, 0.1102], ["Si", 0.3333, 0.3333, 0.1102], ["Si", 0.5, 0.6667, 0.1102], ["Si", 0.5, 0.1667, 0.1102], ["Si", 0.6667, 0.5, 0.1102], ["Si", 0.8333, 0.8333, 0.1102], ["Si", 0.6667, 1.0, 0.1102], ["Si", 0.8333, 0.3333, 0.1102], ["Si", 0.0, 0.6667, 0.1102], ["Si", 0.0, 0.1667, 0.1102], ["C", 0.1667, 0.6667, 0.124], ["C", 0.3333, 0.0, 0.124], ["C", 0.1667, 0.1667, 0.124], ["C", 0.3333, 0.5, 0.124], ["C", 0.5, 0.8333, 0.124], ["C", 0.5, 0.3333, 0.124], ["C", 0.6667, 0.6667, 0.124], ["C", 0.8333, 0.0, 0.124], ["C", 0.6667, 0.1667, 0.124], ["C", 0.8333, 0.5, 0.124], ["C", 0.0, 0.8333, 0.124], ["C", 0.0, 0.3333, 0.124], ["Si", 0.1667, 0.6667, 0.1653], ["Si", 0.3333, 0.0, 0.1653], ["Si", 0.1667, 0.1667, 0.1653], ["Si", 0.3333, 0.5, 0.1653], ["Si", 0.5, 0.8333, 0.1653], ["Si", 0.5, 0.3333, 0.1653], ["Si", 0.6667, 0.6667, 0.1653], ["Si", 0.8333, 0.0, 0.1653], ["Si", 0.6667, 0.1667, 0.1653], ["Si", 0.8333, 0.5, 0.1653], ["Si", 0.0, 0.8333, 0.1653], ["Si", 0.0, 0.3333, 0.1653], ["C", 1.0, 0.5, 0.1789], ["C", 0.1667, 0.8333, 0.1789], ["C", 0.0, 0.0, 0.1789], ["C", 0.1667, 0.3333, 0.1789], ["C", 0.3333, 0.6667, 0.1789], ["C", 0.3333, 0.1667, 0.1789], ["C", 0.5, 0.5, 0.1789], ["C", 0.6667, 0.8333, 0.1789], ["C", 0.5, 1.0, 0.1789], ["C", 0.6667, 0.3333, 0.1789], ["C", 0.8333, 0.6667, 0.1789], ["C", 0.8333, 0.1667, 0.1789], ["Si", 1.0, 0.5, 0.2203], ["Si", 0.1667, 0.8333, 0.2203], ["Si", 0.0, 0.0, 0.2203], ["Si", 0.1667, 0.3333, 0.2203], ["Si", 0.3333, 0.6667, 0.2203], ["Si", 0.3333, 0.1667, 0.2203], ["Si", 0.5, 0.5, 0.2203], ["Si", 0.6667, 0.8333, 0.2203], ["Si", 0.5, 1.0, 0.2203], ["Si", 0.6667, 0.3333, 0.2203], ["Si", 0.8333, 0.6667, 0.2203], ["Si", 0.8333, 0.1667, 0.2203], ["C", 0.1667, 0.6667, 0.2341], ["C", 0.3333, 0.0, 0.2341], ["C", 0.1667, 0.1667, 0.2341], ["C", 0.3333, 0.5, 0.2341], ["C", 0.5, 0.8333, 0.2341], ["C", 0.5, 0.3333, 0.2341], ["C", 0.6667, 0.6667, 0.2341], ["C", 0.8333, 0.0, 0.2341], ["C", 0.6667, 0.1667, 0.2341], ["C", 0.8333, 0.5, 0.2341], ["C", 0.0, 0.8333, 0.2341], ["C", 0.0, 0.3333, 0.2341], ["H", 0.1667, 0.6667, 0.2575], ["H", 0.3333, 0.0, 0.2575], ["H", 0.1667, 0.1667, 0.2575], ["H", 0.3333, 0.5, 0.2575], ["H", 0.5, 0.8333, 0.2575], ["H", 0.5, 0.3333, 0.2575], ["H", 0.6667, 0.6667, 0.2575], ["H", 0.8333, 0.0, 0.2575], ["H", 0.6667, 0.1667, 0.2575], ["H", 0.8333, 0.5, 0.2575], ["H", 0.0, 0.8333, 0.2575], ["H", 0.0, 0.3333, 0.2575], ["O", 0.828, 0.1539, 0.6363], ["Sc", 0.5562, 0.7211, 0.7172], ["O", 0.0355, 0.1642, 0.8592], ["B", 0.9821, 0.2341, 0.7467], ["O", 0.9264, 0.0731, 0.9232], ["O", 0.4009, 0.835, 0.8762], ["Sc", 0.8695, 0.3393, 0.6597], ["B", 0.2936, 0.2918, 0.9487], ["O", 0.0643, 0.8481, 0.6907], ["B", 0.3982, 0.9616, 0.6606], ["Sc", 0.8277, 0.9944, 0.664], ["O", 0.8427, 0.6661, 0.9645], ["B", 0.3352, 0.1132, 0.7679], ["B", 0.311, 0.7471, 0.8978], ["O", 0.3097, 0.6428, 0.9645], ["O", 0.9072, 0.8009, 0.8492], ["O", 0.6647, 0.6489, 0.7866], ["B", 0.5686, 0.3669, 0.8516], ["Sc", 0.2176, 0.5313, 0.7153], ["Sc", 0.6461, 0.0336, 0.7691], ["O", 0.3067, 0.161, 0.6347], ["O", 0.4418, 0.2514, 0.7594], ["O", 0.9449, 0.7767, 0.7528], ["B", 0.9023, 0.1784, 0.9359], ["O", 0.195, 0.7376, 0.7669], ["B", 0.3364, 0.7703, 0.7615], ["O", 0.9626, 0.8757, 0.9193], ["O", 0.0926, 0.4007, 0.6788], ["O", 0.6593, 0.8187, 0.6337], ["Sc", 0.7017, 0.678, 0.8313], ["O", 0.6749, 0.9616, 0.6969], ["Sc", 0.9263, 0.9679, 0.879], ["O", 0.2755, 0.3934, 0.8611], ["B", 0.6823, 0.0864, 0.7081], ["O", 0.9929, 0.538, 0.9108], ["O", 0.1475, 0.8455, 0.635], ["O", 0.8411, 0.4912, 0.6838], ["O", 0.3918, 0.6594, 0.6842], ["O", 0.0051, 0.5144, 0.6348], ["O", 0.4575, 0.9925, 0.8319], ["O", 0.6502, 0.8372, 0.7574], ["O", 0.0629, 0.1701, 0.7384], ["O", 0.3043, 0.3757, 0.6733], ["O", 0.5077, 0.2156, 0.847], ["O", 0.7498, 0.3355, 0.906], ["Sc", 0.5687, 0.3209, 0.9204], ["Sc", 0.8874, 0.4285, 0.7249], ["B", 0.8175, 0.7098, 0.7423], ["O", 0.0013, 0.0818, 0.6887], ["Sc", 0.9954, 0.6989, 0.9369], ["O", 0.8426, 0.1628, 0.9626], ["Sc", 0.6222, 0.3944, 0.7824], ["O", 0.0129, 0.5266, 0.9645], ["B", 0.183, 0.3721, 0.6626], ["O", 0.3183, 0.1851, 0.9634], ["O", 0.4921, 0.9937, 0.9638], ["O", 0.6349, 0.4556, 0.828], ["O", 0.1963, 0.3313, 0.9627], ["O", 0.0416, 0.38, 0.74], ["O", 0.3406, 0.6656, 0.6344], ["O", 0.2271, 0.1456, 0.7062], ["B", 0.8893, 0.3943, 0.9119], ["Sc", 0.3353, 0.981, 0.9415], ["O", 0.0831, 0.6211, 0.7109], ["O", 0.983, 0.9926, 0.6354], ["Sc", 0.1227, 0.8116, 0.7305], ["O", 0.5866, 0.0818, 0.7293], ["O", 0.3892, 0.0579, 0.6781], ["O", 0.836, 0.6557, 0.6365], ["O", 0.4243, 0.1153, 0.9078], ["B", 0.6573, 0.7753, 0.7832], ["O", 0.3533, 0.3436, 0.923], ["Sc", 0.1635, 0.0323, 0.6647], ["O", 0.3179, 0.8187, 0.6698], ["Sc", 0.4295, 0.1686, 0.7155], ["O", 0.3698, 0.709, 0.7393], ["O", 0.6663, 0.8476, 0.8092], ["O", 0.5177, 0.5318, 0.9661], ["Sc", 0.5698, 0.8609, 0.8489], ["O", 0.651, 0.7955, 0.9639], ["O", 0.6573, 0.6929, 0.6757], ["B", 0.0555, 0.8472, 0.8493], ["O", 0.2954, 0.6141, 0.9035], ["O", 0.7721, 0.4439, 0.7551], ["O", 0.7861, 0.2227, 0.6978], ["O", 0.6098, 0.1932, 0.7997], ["O", 0.9986, 0.9973, 0.9656], ["Sc", 0.4445, 0.5302, 0.8899], ["O", 0.5371, 0.55, 0.6349], ["B", 0.3974, 0.4103, 0.6969], ["Sc", 0.6737, 0.4939, 0.6657], ["O", 0.955, 0.307, 0.9202], ["O", 0.486, 0.996, 0.6362], ["O", 0.1558, 0.8399, 0.9653], ["O", 0.5842, 0.6491, 0.9205], ["O", 0.1392, 0.9627, 0.8677], ["O", 0.3924, 0.487, 0.7202], ["O", 0.505, 0.3719, 0.6943], ["B", 0.1564, 0.2784, 0.8602], ["O", 0.1493, 0.3306, 0.6341], ["O", 0.4355, 0.8741, 0.7801], ["O", 0.5411, 0.661, 0.8551], ["O", 0.5548, 0.4137, 0.8784], ["O", 0.6391, 0.3297, 0.9619], ["B", 0.9568, 0.9727, 0.9375], ["O", 0.2913, 0.0103, 0.7454], ["O", 0.1212, 0.7904, 0.8331], ["O", 0.2863, 0.0728, 0.7954], ["O", 0.7444, 0.949, 0.8694], ["O", 0.6862, 0.3434, 0.6369], ["O", 0.8517, 0.1615, 0.7598], ["B", 0.3537, 0.7154, 0.6624], ["Sc", 0.2656, 0.8816, 0.8021], ["B", 0.0962, 0.1343, 0.7121], ["O", 0.2388, 0.8087, 0.9124], ["B", 0.5856, 0.6609, 0.9495], ["O", 0.7048, 0.6532, 0.7269], ["Sc", 0.0308, 0.6844, 0.6663], ["B", 0.5302, 0.1386, 0.8243], ["Sc", 0.3443, 0.9966, 0.8722], ["Sc", 0.1572, 0.5088, 0.9374], ["B", 0.6122, 0.6872, 0.6483]]}, "structure_after_r2scan": {"lattice_angstrom": [[9.228, 5.328, 0.0], [-9.228, 5.328, 0.0], [0.0, 0.0, 45.713]], "sites_fractional": [["Si", 0.0018, 0.5032, 0.5989], ["Si", 0.1648, 0.8371, 0.5999], ["Si", 0.9981, 0.9977, 0.5998], ["Si", 0.1648, 0.3314, 0.5991], ["Si", 0.3325, 0.6672, 0.599], ["Si", 0.3288, 0.1667, 0.6004], ["Si", 0.505, 0.5068, 0.5993], ["Si", 0.6654, 0.8308, 0.5977], ["Si", 0.496, 0.9994, 0.6001], ["Si", 0.6696, 0.334, 0.6008], ["Si", 0.8372, 0.6651, 0.6007], ["Si", 0.832, 0.1632, 0.5995], ["C", 0.168, 0.6699, 0.586], ["C", 0.3328, 0.0015, 0.586], ["C", 0.1633, 0.1657, 0.5854], ["C", 0.334, 0.5001, 0.5864], ["C", 0.4997, 0.834, 0.586], ["C", 0.5012, 0.3357, 0.5879], ["C", 0.6708, 0.6681, 0.5852], ["C", 0.8316, 0.9983, 0.5859], ["C", 0.6652, 0.1652, 0.5869], ["C", 0.8336, 0.4993, 0.5856], ["C", 0.9983, 0.8327, 0.5857], ["C", 0.9983, 0.3329, 0.586], ["Si", 0.1668, 0.6675, 0.5446], ["Si", 0.333, 0.0001, 0.5448], ["Si", 0.1658, 0.166, 0.5445], ["Si", 0.3335, 0.4996, 0.5446], ["Si", 0.4997, 0.8336, 0.5444], ["Si", 0.5003, 0.3338, 0.5453], ["Si", 0.6681, 0.6668, 0.5442], ["Si", 0.8332, 0.9997, 0.5443], ["Si", 0.6663, 0.1666, 0.5449], ["Si", 0.8332, 0.4999, 0.5446], ["Si", 0.9995, 0.833, 0.5446], ["Si", 0.9992, 0.3329, 0.5446], ["C", 0.1667, 0.5, 0.5308], ["C", 0.3333, 0.8333, 0.5308], ["C", 0.1667, 1.0, 0.5308], ["C", 0.3333, 0.3333, 0.5308], ["C", 0.5, 0.6667, 0.5308], ["C", 0.5, 0.1667, 0.5308], ["C", 0.6667, 0.5, 0.5308], ["C", 0.8333, 0.8333, 0.5308], ["C", 0.6667, 1.0, 0.5308], ["C", 0.8333, 0.3333, 0.5308], ["C", 0.0, 0.6667, 0.5308], ["C", 0.0, 0.1667, 0.5308], ["Si", 0.1667, 0.5, 0.4893], ["Si", 0.3333, 0.8333, 0.4893], ["Si", 0.1667, 1.0, 0.4893], ["Si", 0.3333, 0.3333, 0.4893], ["Si", 0.5, 0.6667, 0.4893], ["Si", 0.5, 0.1667, 0.4893], ["Si", 0.6667, 0.5, 0.4893], ["Si", 0.8333, 0.8333, 0.4893], ["Si", 0.6667, 1.0, 0.4893], ["Si", 0.8333, 0.3333, 0.4893], ["Si", 0.0, 0.6667, 0.4893], ["Si", 0.0, 0.1667, 0.4893], ["C", 0.1667, 0.6667, 0.4755], ["C", 0.3333, 0.0, 0.4755], ["C", 0.1667, 0.1667, 0.4755], ["C", 0.3333, 0.5, 0.4755], ["C", 0.5, 0.8333, 0.4755], ["C", 0.5, 0.3333, 0.4755], ["C", 0.6667, 0.6667, 0.4755], ["C", 0.8333, 0.0, 0.4755], ["C", 0.6667, 0.1667, 0.4755], ["C", 0.8333, 0.5, 0.4755], ["C", 0.0, 0.8333, 0.4755], ["C", 0.0, 0.3333, 0.4755], ["Si", 0.1667, 0.6667, 0.4342], ["Si", 0.3333, 0.0, 0.4342], ["Si", 0.1667, 0.1667, 0.4342], ["Si", 0.3333, 0.5, 0.4342], ["Si", 0.5, 0.8333, 0.4342], ["Si", 0.5, 0.3333, 0.4342], ["Si", 0.6667, 0.6667, 0.4342], ["Si", 0.8333, 0.0, 0.4342], ["Si", 0.6667, 0.1667, 0.4342], ["Si", 0.8333, 0.5, 0.4342], ["Si", 0.0, 0.8333, 0.4342], ["Si", 0.0, 0.3333, 0.4342], ["C", 1.0, 0.5, 0.4206], ["C", 0.1667, 0.8333, 0.4206], ["C", 0.0, 0.0, 0.4206], ["C", 0.1667, 0.3333, 0.4206], ["C", 0.3333, 0.6667, 0.4206], ["C", 0.3333, 0.1667, 0.4206], ["C", 0.5, 0.5, 0.4206], ["C", 0.6667, 0.8333, 0.4206], ["C", 0.5, 1.0, 0.4206], ["C", 0.6667, 0.3333, 0.4206], ["C", 0.8333, 0.6667, 0.4206], ["C", 0.8333, 0.1667, 0.4206], ["Si", 1.0, 0.5, 0.3792], ["Si", 0.1667, 0.8333, 0.3792], ["Si", 0.0, 0.0, 0.3792], ["Si", 0.1667, 0.3333, 0.3792], ["Si", 0.3333, 0.6667, 0.3792], ["Si", 0.3333, 0.1667, 0.3792], ["Si", 0.5, 0.5, 0.3792], ["Si", 0.6667, 0.8333, 0.3792], ["Si", 0.5, 1.0, 0.3792], ["Si", 0.6667, 0.3333, 0.3792], ["Si", 0.8333, 0.6667, 0.3792], ["Si", 0.8333, 0.1667, 0.3792], ["C", 0.1667, 0.6667, 0.3654], ["C", 0.3333, 0.0, 0.3654], ["C", 0.1667, 0.1667, 0.3654], ["C", 0.3333, 0.5, 0.3654], ["C", 0.5, 0.8333, 0.3654], ["C", 0.5, 0.3333, 0.3654], ["C", 0.6667, 0.6667, 0.3654], ["C", 0.8333, 0.0, 0.3654], ["C", 0.6667, 0.1667, 0.3654], ["C", 0.8333, 0.5, 0.3654], ["C", 0.0, 0.8333, 0.3654], ["C", 0.0, 0.3333, 0.3654], ["H", 0.1667, 0.6667, 0.342], ["H", 0.3333, 0.0, 0.342], ["H", 0.1667, 0.1667, 0.342], ["H", 0.3333, 0.5, 0.342], ["H", 0.5, 0.8333, 0.342], ["H", 0.5, 0.3333, 0.342], ["H", 0.6667, 0.6667, 0.342], ["H", 0.8333, 0.0, 0.342], ["H", 0.6667, 0.1667, 0.342], ["H", 0.8333, 0.5, 0.342], ["H", 0.0, 0.8333, 0.342], ["H", 0.0, 0.3333, 0.342], ["Si", 0.0014, 0.5037, 0.9999], ["Si", 0.1646, 0.833, 0.0011], ["Si", 0.9976, 0.9962, 0.0013], ["Si", 0.1732, 0.3329, 0.0002], ["Si", 0.3297, 0.6638, 0.9997], ["Si", 0.3319, 0.1705, 0.0006], ["Si", 0.505, 0.506, 0.0015], ["Si", 0.6632, 0.8246, 0.9992], ["Si", 0.5017, 0.9981, 0.9993], ["Si", 0.6628, 0.3324, 0.9972], ["Si", 0.8339, 0.6637, 0.0002], ["Si", 0.8344, 0.1648, 0.9984], ["C", 0.1669, 0.6682, 0.0145], ["C", 0.3343, 0.0027, 0.0127], ["C", 0.1644, 0.1646, 0.0141], ["C", 0.3344, 0.4997, 0.0142], ["C", 0.4993, 0.8306, 0.0129], ["C", 0.4993, 0.3345, 0.0133], ["C", 0.6707, 0.6671, 0.0151], ["C", 0.8299, 0.9968, 0.0126], ["C", 0.6687, 0.1672, 0.0119], ["C", 0.8312, 0.4958, 0.0132], ["C", 0.999, 0.8321, 0.0145], ["C", 0.0032, 0.3333, 0.0115], ["Si", 0.1667, 0.667, 0.0552], ["Si", 0.3336, 0.0007, 0.0548], ["Si", 0.1664, 0.1665, 0.0554], ["Si", 0.3333, 0.4999, 0.0552], ["Si", 0.4999, 0.8326, 0.0545], ["Si", 0.5002, 0.3336, 0.0548], ["Si", 0.6677, 0.6669, 0.0555], ["Si", 0.8317, 0.9988, 0.0546], ["Si", 0.6674, 0.1671, 0.0541], ["Si", 0.8324, 0.4987, 0.0546], ["Si", 0.9994, 0.8326, 0.0554], ["Si", 0.0006, 0.3333, 0.0543], ["C", 0.1667, 0.5, 0.0687], ["C", 0.3333, 0.8333, 0.0687], ["C", 0.1667, 1.0, 0.0687], ["C", 0.3333, 0.3333, 0.0687], ["C", 0.5, 0.6667, 0.0687], ["C", 0.5, 0.1667, 0.0687], ["C", 0.6667, 0.5, 0.0687], ["C", 0.8333, 0.8333, 0.0687], ["C", 0.6667, 1.0, 0.0687], ["C", 0.8333, 0.3333, 0.0687], ["C", 0.0, 0.6667, 0.0687], ["C", 0.0, 0.1667, 0.0687], ["Si", 0.1667, 0.5, 0.1102], ["Si", 0.3333, 0.8333, 0.1102], ["Si", 0.1667, 1.0, 0.1102], ["Si", 0.3333, 0.3333, 0.1102], ["Si", 0.5, 0.6667, 0.1102], ["Si", 0.5, 0.1667, 0.1102], ["Si", 0.6667, 0.5, 0.1102], ["Si", 0.8333, 0.8333, 0.1102], ["Si", 0.6667, 1.0, 0.1102], ["Si", 0.8333, 0.3333, 0.1102], ["Si", 0.0, 0.6667, 0.1102], ["Si", 0.0, 0.1667, 0.1102], ["C", 0.1667, 0.6667, 0.124], ["C", 0.3333, 0.0, 0.124], ["C", 0.1667, 0.1667, 0.124], ["C", 0.3333, 0.5, 0.124], ["C", 0.5, 0.8333, 0.124], ["C", 0.5, 0.3333, 0.124], ["C", 0.6667, 0.6667, 0.124], ["C", 0.8333, 0.0, 0.124], ["C", 0.6667, 0.1667, 0.124], ["C", 0.8333, 0.5, 0.124], ["C", 0.0, 0.8333, 0.124], ["C", 0.0, 0.3333, 0.124], ["Si", 0.1667, 0.6667, 0.1653], ["Si", 0.3333, 0.0, 0.1653], ["Si", 0.1667, 0.1667, 0.1653], ["Si", 0.3333, 0.5, 0.1653], ["Si", 0.5, 0.8333, 0.1653], ["Si", 0.5, 0.3333, 0.1653], ["Si", 0.6667, 0.6667, 0.1653], ["Si", 0.8333, 0.0, 0.1653], ["Si", 0.6667, 0.1667, 0.1653], ["Si", 0.8333, 0.5, 0.1653], ["Si", 0.0, 0.8333, 0.1653], ["Si", 0.0, 0.3333, 0.1653], ["C", 1.0, 0.5, 0.1789], ["C", 0.1667, 0.8333, 0.1789], ["C", 0.0, 0.0, 0.1789], ["C", 0.1667, 0.3333, 0.1789], ["C", 0.3333, 0.6667, 0.1789], ["C", 0.3333, 0.1667, 0.1789], ["C", 0.5, 0.5, 0.1789], ["C", 0.6667, 0.8333, 0.1789], ["C", 0.5, 1.0, 0.1789], ["C", 0.6667, 0.3333, 0.1789], ["C", 0.8333, 0.6667, 0.1789], ["C", 0.8333, 0.1667, 0.1789], ["Si", 1.0, 0.5, 0.2203], ["Si", 0.1667, 0.8333, 0.2203], ["Si", 0.0, 0.0, 0.2203], ["Si", 0.1667, 0.3333, 0.2203], ["Si", 0.3333, 0.6667, 0.2203], ["Si", 0.3333, 0.1667, 0.2203], ["Si", 0.5, 0.5, 0.2203], ["Si", 0.6667, 0.8333, 0.2203], ["Si", 0.5, 1.0, 0.2203], ["Si", 0.6667, 0.3333, 0.2203], ["Si", 0.8333, 0.6667, 0.2203], ["Si", 0.8333, 0.1667, 0.2203], ["C", 0.1667, 0.6667, 0.2341], ["C", 0.3333, 0.0, 0.2341], ["C", 0.1667, 0.1667, 0.2341], ["C", 0.3333, 0.5, 0.2341], ["C", 0.5, 0.8333, 0.2341], ["C", 0.5, 0.3333, 0.2341], ["C", 0.6667, 0.6667, 0.2341], ["C", 0.8333, 0.0, 0.2341], ["C", 0.6667, 0.1667, 0.2341], ["C", 0.8333, 0.5, 0.2341], ["C", 0.0, 0.8333, 0.2341], ["C", 0.0, 0.3333, 0.2341], ["H", 0.1667, 0.6667, 0.2575], ["H", 0.3333, 0.0, 0.2575], ["H", 0.1667, 0.1667, 0.2575], ["H", 0.3333, 0.5, 0.2575], ["H", 0.5, 0.8333, 0.2575], ["H", 0.5, 0.3333, 0.2575], ["H", 0.6667, 0.6667, 0.2575], ["H", 0.8333, 0.0, 0.2575], ["H", 0.6667, 0.1667, 0.2575], ["H", 0.8333, 0.5, 0.2575], ["H", 0.0, 0.8333, 0.2575], ["H", 0.0, 0.3333, 0.2575], ["O", 0.8303, 0.1523, 0.636], ["Sc", 0.5666, 0.7231, 0.7184], ["O", 0.0322, 0.1548, 0.8613], ["B", 0.9925, 0.2325, 0.7462], ["O", 0.923, 0.0641, 0.9229], ["O", 0.4556, 0.8505, 0.8814], ["Sc", 0.8703, 0.3359, 0.6592], ["B", 0.297, 0.291, 0.9486], ["O", 0.0691, 0.8428, 0.6909], ["B", 0.4021, 0.9582, 0.6605], ["Sc", 0.8345, 0.9985, 0.6639], ["O", 0.8426, 0.663, 0.9647], ["B", 0.3433, 0.0971, 0.7681], ["B", 0.3447, 0.7562, 0.8993], ["O", 0.3119, 0.644, 0.9646], ["O", 0.9456, 0.7707, 0.8543], ["O", 0.7176, 0.7184, 0.7967], ["B", 0.5838, 0.3662, 0.851], ["Sc", 0.2276, 0.5299, 0.7141], ["Sc", 0.6589, 0.0351, 0.7705], ["O", 0.309, 0.1598, 0.6349], ["O", 0.4514, 0.2364, 0.7605], ["O", 0.9501, 0.7675, 0.7525], ["B", 0.9052, 0.1743, 0.9357], ["O", 0.2004, 0.7299, 0.7681], ["B", 0.3423, 0.768, 0.7611], ["O", 0.9721, 0.873, 0.9206], ["O", 0.0934, 0.4006, 0.6783], ["O", 0.6633, 0.8159, 0.6351], ["Sc", 0.7285, 0.6774, 0.8387], ["O", 0.6799, 0.9546, 0.6974], ["Sc", 0.958, 0.9536, 0.879], ["O", 0.2746, 0.381, 0.8631], ["B", 0.687, 0.0807, 0.7078], ["O", 0.0083, 0.5385, 0.9109], ["O", 0.1525, 0.8434, 0.6354], ["O", 0.8421, 0.4845, 0.6845], ["O", 0.4041, 0.6581, 0.6835], ["O", 0.0059, 0.5116, 0.6347], ["O", 0.4774, 0.9891, 0.8339], ["O", 0.6691, 0.8471, 0.7576], ["O", 0.0651, 0.1592, 0.7391], ["O", 0.3019, 0.3703, 0.675], ["O", 0.527, 0.2148, 0.8481], ["O", 0.7625, 0.3413, 0.9063], ["Sc", 0.5789, 0.3243, 0.9205], ["Sc", 0.8965, 0.417, 0.7248], ["B", 0.8191, 0.7007, 0.7444], ["O", 0.0081, 0.0802, 0.6889], ["Sc", 0.9956, 0.6895, 0.9386], ["O", 0.8442, 0.1607, 0.9621], ["Sc", 0.6343, 0.3699, 0.7833], ["O", 0.0153, 0.5234, 0.9644], ["B", 0.1835, 0.3687, 0.6629], ["O", 0.3201, 0.1837, 0.9633], ["O", 0.4937, 0.9935, 0.9639], ["O", 0.649, 0.452, 0.827], ["O", 0.2003, 0.3316, 0.9626], ["O", 0.0598, 0.3788, 0.7393], ["O", 0.3396, 0.6624, 0.6345], ["O", 0.2322, 0.1396, 0.7068], ["B", 0.9019, 0.3957, 0.9119], ["Sc", 0.3401, 0.9846, 0.9417], ["O", 0.0875, 0.6145, 0.7111], ["O", 0.986, 0.9909, 0.6356], ["Sc", 0.1277, 0.8031, 0.7302], ["O", 0.5927, 0.082, 0.7283], ["O", 0.3915, 0.0544, 0.6778], ["O", 0.8391, 0.6531, 0.6367], ["O", 0.44, 0.1195, 0.9085], ["B", 0.6904, 0.8231, 0.7866], ["O", 0.3568, 0.3426, 0.9228], ["Sc", 0.1673, 0.0297, 0.6645], ["O", 0.3271, 0.8171, 0.6706], ["Sc", 0.4348, 0.1618, 0.7154], ["O", 0.377, 0.7095, 0.7385], ["O", 0.6809, 0.9195, 0.806], ["O", 0.5187, 0.5296, 0.966], ["Sc", 0.5894, 0.8558, 0.8479], ["O", 0.6537, 0.7922, 0.9635], ["O", 0.6649, 0.6859, 0.677], ["B", 0.0934, 0.8384, 0.8552], ["O", 0.3122, 0.6165, 0.9039], ["O", 0.7842, 0.433, 0.7559], ["O", 0.795, 0.2144, 0.6969], ["O", 0.6254, 0.1863, 0.8013], ["O", 0.0022, 0.9994, 0.9657], ["Sc", 0.45, 0.5288, 0.8888], ["O", 0.54, 0.5476, 0.6357], ["B", 0.4005, 0.4067, 0.6978], ["Sc", 0.6754, 0.4875, 0.6657], ["O", 0.962, 0.3035, 0.92], ["O", 0.489, 0.9931, 0.6361], ["O", 0.1589, 0.8366, 0.9649], ["O", 0.5942, 0.6415, 0.9202], ["O", 0.1629, 0.9701, 0.8705], ["O", 0.3997, 0.4859, 0.7209], ["O", 0.5064, 0.3664, 0.6946], ["B", 0.1544, 0.268, 0.8621], ["O", 0.1532, 0.3268, 0.6344], ["O", 0.4419, 0.8734, 0.7791], ["O", 0.5312, 0.6487, 0.8512], ["O", 0.5717, 0.4215, 0.877], ["O", 0.6416, 0.3292, 0.9621], ["B", 0.9591, 0.9698, 0.9378], ["O", 0.2962, 0.0006, 0.7448], ["O", 0.184, 0.7974, 0.843], ["O", 0.2974, 0.0539, 0.7958], ["O", 0.7718, 0.8744, 0.8606], ["O", 0.6876, 0.3404, 0.6369], ["O", 0.8605, 0.1709, 0.7585], ["B", 0.3614, 0.7138, 0.6624], ["Sc", 0.2812, 0.8675, 0.8042], ["B", 0.1015, 0.128, 0.7126], ["O", 0.2668, 0.819, 0.9109], ["B", 0.5911, 0.6571, 0.9493], ["O", 0.6956, 0.636, 0.7329], ["Sc", 0.0289, 0.6799, 0.6655], ["B", 0.5471, 0.1335, 0.8261], ["Sc", 0.3671, 0.9891, 0.8739], ["Sc", 0.167, 0.5087, 0.9374], ["B", 0.6181, 0.684, 0.6497]]}, "definitions": "The barrier for holes is the channel's valence edge less the insulator's, and that for electrons is the insulator's conduction edge less the channel's. By our own rule, the glass's valence edge passes over one filled level for every 20 anions, which in oxides usually puts it 0.2 to 0.7 eV under the highest, and with nitrogen can put it further. Its conduction edge passes over up to as many empty levels that are spread over fewer than ten atoms.", "run_times": ["r²SCAN and HSE06 on the channel's crystal (8 atoms): 8 s on 16 vCPUs (Intel Xeon).", "melt, quench and vibrations of the glass with PET-MAD, 6 runs (120 atoms): 2,685 to 4,186 s each on 4 vCPUs (AMD EPYC).", "r²SCAN relaxation of the glass in the DFT code, 6 runs (120 atoms): 204 to 570 s each on 16 vCPUs (AMD EPYC, Intel Xeon).", "levels of the glass in the DFT code, once with HSE06 and twice with dielectric-dependent PBE0, 6 runs (120 atoms): 371 to 1,030 s each on 16 vCPUs (AMD EPYC, Intel Xeon).", "melt and quench of the insulator on the channel with PET-MAD, 10 runs (290 atoms): 714 to 3,155 s each on 16 vCPUs (AMD EPYC, Intel Xeon).", "r²SCAN relaxation of the stack in the DFT code, 10 runs (386 atoms): 198 to 707 s each on 16 vCPUs (AMD EPYC, Intel Xeon)."]}